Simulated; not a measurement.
{"formula": "V2MoIn", "space_group": "P4/mmm", "property": "magnetocrystalline anisotropy and orbital moments", "method": {"name": "r²SCAN with spin–orbit coupling, in the projected form, by second variation, summed by tetrahedra", "program": "dft", "known_error": "On 20 ferromagnetic metals in our tests, given their measured structures and orders, it had the measured easy direction for 16 and the anisotropy constant within a factor of two for 10, but another order can reverse its sign. r²SCAN has no unique form for spins that can tilt. On 60 random magnets with small cells, in the DFT code but with smearing, older PAW data and coarser k-meshes, the spin–orbit part in its multicollinear form, which we trust less, differed from the projected form's by a median of 21%, and had the other sign for 6. In the projected form, second variation came within 10% of self-consistent runs for 56 of the 58 of those that had both."}, "notes": ["The anisotropy is for 0 K, and includes the dipolar energy. We haven't tested the orbital moments against measurements.", "The remaining notes are on the crystal's structure and ground state.", "r²SCAN can give a metal moments that are too large, or that the real one lacks, and can choose the wrong order."], "structure": {"cell": {"a": 3.226, "c": 6.145}, "sites": [["V", "2g", 0, 0, 0.2144], ["Mo", "1c", 0.5, 0.5, 0], ["In", "1d", 0.5, 0.5, 0.5]], "relaxed_in": "r²SCAN", "starting_structure": "a calculated one from the Alexandria database"}, "values": {"anisotropy_constant_MJ_per_m3": -0.28, "anisotropy_energy_meV_per_magnetic_atom": -0.055, "easy_plane_at_right_angles_to": "c", "direction_is_clear_of_the_k_point_error": true, "orbital_moments_μB": {"spins along c": {"V": -0.023, "Mo": -0.004}, "spins along a": {"V": -0.025, "Mo": -0.004}}}, "ground_state": {"method": "r²SCAN", "program": "dft", "energy_above_hull_meV_per_atom": 67, "magnetic_order": "antiferromagnetic"}, "notes_on_the_results": {"notes": ["In the calculated order, spins are parallel out to 3.23 Å, and opposed in all of the V–V pairs at 3.51 Å and in none at 4.17 Å. The real crystal's pattern can be another.", "Spin–orbit coupling is added to the collinear state by second variation. In r²SCAN the spin moments within atomic spheres are V ±0.95, Mo ±0.39 μB. The magnetic atoms are taken to be those of V.", "The spins lie in the plane at right angles to c. Along c they cost 0.055 meV per magnetic atom more, so K = −0.276 MJ/m³, to within about 0.015 from the k-points and how they are summed.", "In meV per magnetic atom, the energy along a less that along c is made of −0.056 from spin–orbit coupling in second variation with smearing, +0.006 from removing the smearing and −0.005 from the dipolar fields between the atoms (without a sample's shape). Half the change in each element's spin–orbit energy is V −0.011, Mo −0.037, In −0.004. That splits what two elements cause together equally between them, and would add up to the first part if second order were exact.", "Orbital moments are means over a site's atoms, projected on orthogonalised (Löwdin) atomic orbitals, in second variation, and positive where parallel to the atom's spin.", "The dipolar part is summed over the spin density of the run without spin–orbit coupling. It leaves out each atom's field on itself, taking an atom to be all the points that lie nearest to it.", "In its projected form, r²SCAN sees the spin density only along the direction that is being tested, so a tilt of the spins away from that direction has no exchange field.", "The finest k-mesh has 2,304 points. The directions' energies are summed on it by tetrahedra, which have no smearing but converge more slowly with the k-mesh. The density, the spin and orbital moments and the elements' shares have a Gaussian smearing of 0.1 eV. The PAW data and the cutoff, of 495 eV, are the defaults of the DFT code."]}, "run_times": {"this_property": ["r²SCAN single point (8 atoms, 288 k-points, spin-polarised): 8 s on 4 vCPUs (AMD EPYC).", "NumPy and SciPy, dipolar sum over the spin density: 1 s on 4 vCPUs (AMD EPYC).", "r²SCAN single point with force-theorem magnetic anisotropy, continued from the converged state (8 atoms, 288 k-points, 2,304-point k-mesh for the non-self-consistent bands, spin-polarised): 85 s on 4 vCPUs (AMD EPYC).", "Together these used 6.3 vCPU-minutes."]}}